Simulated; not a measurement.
{"formula": "Li2TlPSe4", "space_group": "I-42m", "property": "spin–orbit splittings at the band edges", "method": {"name": "r²SCAN with spin–orbit coupling", "program": "dft", "known_error": "In our tests on 11 semiconductors with no atom heavier than tellurium, r²SCAN's split-off energies were typically 5% under the measured ones (in Carrier and Wei, arXiv:cond-mat/0403409), while its gaps are usually too narrow, and its spin splittings have had only one test against measurement (Sakano et al., arXiv:1205.3005)."}, "notes": ["The bands, and so the gap, were made self-consistent with spin–orbit coupling, with no atom moved.", "Coordinates of k are in the reciprocal axes of the conventional cell.", "The remaining notes are on the crystal's structure and ground state.", "The gap in r²SCAN+rVV10 is typically 20 to 30% too narrow, by our tests."], "structure": {"cell": {"a": 6.859, "c": 8.232}, "sites": [["Li", "4d", 0, 0.5, 0.25], ["Tl", "2a", 0, 0, 0], ["P", "2b", 0, 0, 0.5], ["Se", "8i", 0.1898, 0.1898, 0.3504]], "relaxed_in": "r²SCAN+rVV10", "starting_structure": "a calculated one from the Alexandria database"}, "values": {"r²SCAN_gap_without_the_coupling_eV": 1.58, "r²SCAN_gap_with_the_coupling_eV": 1.57, "valence_top_at": "near k = (0.6, 0, 0.33)", "conduction_bottom_at": "near k = (0.01, 0, 0.97)", "valence_spin_splitting_meV": 36, "valence_spin_splitting_coefficient_α_eV_Å": 0.11, "conduction_spin_splitting_meV": 2, "conduction_spin_splitting_coefficient_α_eV_Å": 0.1}, "ground_state": {"method": "r²SCAN+rVV10", "program": "dft", "energy_above_hull_meV_per_atom": 6, "magnetic_order": "none"}, "notes_on_the_results": {"notes": ["Without the coupling, neither edge is a threefold level that lies clear of the other bands, so no split-off energy is given.", "Spins at the valence edge: the band's two branches lie 36 meV apart. The edge lies 0.157 Å⁻¹ from the zone-boundary point k = (0.5, 0, 0.5), where time reversal makes them meet, and 7.7 meV higher than the band there. Near that point they part by 2αk, with a linear coefficient α of 0.11 eV Å roughly along [1 0 −1] and next to nothing across it. The spins keep mostly to one axis, roughly along [1 0 0]. Their component along it makes up 93% of their squared length, with each direction of k weighted by its splitting squared. The points that are equivalent to it, or nearly, have other axes, and over them all the share is 48%. Rashba's pattern makes up 25% of the spins' squared length, with the same weights.", "Spins at the conduction edge: the band's two branches lie 2.0 meV apart. The edge lies 0.026 Å⁻¹ from the zone-boundary point k = (0, 0, 1), where time reversal makes them meet, and under 1 meV lower than the band there. Near that point they part by 2αk, with a linear coefficient α of 0.10 eV Å across [0 0 1] and next to nothing along it. The edge was found in a direction in which α is under 0.05 eV Å. The spins turn the opposite way to k as k goes round the point, in Dresselhaus's pattern. Their component along any one axis makes up at most 50% of their squared length, with each direction of k weighted by its splitting squared. Rashba's pattern makes up 0% of the spins' squared length, with the same weights."]}, "run_times": {"this_property": ["r²SCAN single point, 2 runs (8 atoms): 5 s (75 k-points) and 13 s (192 k-points) on 4 vCPUs.", "r²SCAN single point with band energies, 3 runs (8 atoms, 75 k-points): from 10 s (bands at 60 k-points) to 15 s (bands at 32 k-points) on 4 vCPUs, summing to 37 s.", "r²SCAN+SOC single point with band energies (8 atoms, 75 k-points, with a search for the band edges over many further k-points): 14 s on 16 vCPUs (AMD EPYC).", "Together these used 7.4 vCPU-minutes."]}}